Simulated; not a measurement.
{"material": "β-AlGaO₃/β-Al₁.₅In₀.₂₅Ga₀.₂₅O₃ on β-Ga₂O₃(001)", "family": "junctions of β-Ga₂O₃'s alloys", "design": {"substrate": "beta-Ga2O3", "face": "001", "first": "beta-AlGaO3", "second": "beta-Al1.5In0.25Ga0.25O3"}, "junction": "β-AlGaO₃/β-Al₁.₅In₀.₂₅Ga₀.₂₅O₃ on β-Ga₂O₃(001)", "structure": "β-gallia", "substrate": "β-Ga₂O₃", "face": "(001)", "method": {"program": "dft", "version": "0.2.0 for most permittivities and relaxations of superlattices", "settings": "PAW at 520 eV. Each layer is relaxed in r²SCAN as a strained bulk crystal. Its band edges are those of a dielectric-dependent hybrid, which is PBE0 with its share of exact exchange set once to the inverse of the layer's electronic permittivity in r²SCAN. r²SCAN adds the shifts from a finer k-mesh and from spin–orbit coupling. The potentials at the atoms of an r²SCAN superlattice line up the two layers, whose middles are held while the interfaces relax, and the barriers are the mean of its two interfaces'."}, "check_against_measurements": {"summary": "The barrier for electrons was compared with 10 measured junctions of β-(Al,Ga)₂O₃ on β-Ga₂O₃ (Bhuiyan et al., 2020, 2021 and 2023; Wakabayashi et al., 2018), each a valence offset from photoemission plus measured gaps, with up to 52% Al, which was rounded to eighths. Its mean error was 0.07 eV in a value and 0.12 eV in a change between two junctions, but nine of the ten come from one laboratory and are uncertain by 0.15 to 0.2 eV, and four are on (100), which isn't offered here since its calculated value depends by up to 0.2 eV on where the alloy's cell is cut. The barrier for holes, on which the type of alignment rests, failed its check, and the face's effect, alloys with In or more Al, other substrates and the gaps are unchecked.", "properties": {"barrier for electrons": {"bar": "met", "least_change_taken_as_resolved": "0.2 eV"}}, "failed": {"barrier for holes": "an error in a change of 0.133 eV, against a bar of 0.06 and 0.125 for predicting no change"}}, "warnings": "An alloy is one small ordered cell, the interfaces are undoped, and the atoms don't vibrate. Whether a layer could be grown, or would relax its strain, separate or take another structure, is untested.", "definitions": "The barrier for electrons is the second layer's conduction edge less the first's, and that for holes is the first's valence edge less the second's. Of the four methods, the last is the result, and the only one that the check against measurements speaks of. The substrate only sets the lattice in the plane. Strain is positive under tension, against a lattice that in an alloy is interpolated linearly between calculated ones.", "barriers_from_the_first_layer_into_the_second_eV": {"r²SCAN": {"electrons": 0.002, "holes": 0.056}, "HSE06": {"electrons": -0.05, "holes": 0.069}, "dielectric-dependent hybrid": {"electrons": -0.008, "holes": 0.174}, "that hybrid with spin–orbit coupling": {"electrons": -0.008, "holes": 0.174}}, "calculated_alignment": "between straddling and staggered, as one barrier is under 0.1 eV", "layers": [{"material": "β-AlGaO₃", "is_an_ordered_model_of_an_alloy": true, "strains_along_the_cell_vectors_in_the_plane_percent": [1.85, 2.19], "principal_strains_in_the_plane_percent": [1.85, 2.19], "strain_along_the_growth_percent": -1.2, "mean_bonds_A": {"Al–O": 1.953, "Ga–O in tetrahedra": 1.854}, "electronic_permittivity_r2scan": 3.37, "share_of_exact_exchange": 0.297, "orbitals_of_the_edges_r2scan": {"valence": {"O 2p": 0.987, "Ga 3d": 0.01}, "conduction": {"O 2s": 0.306, "O 2p": 0.055, "Al 3s": 0.208, "Ga 4s": 0.427}}, "gap_eV": {"r²SCAN": 3.703, "HSE06": 4.825, "dielectric-dependent hybrid": 6.044, "that hybrid with spin–orbit coupling": 6.044}, "structure_before_relaxing_A": {"symbols": ["O", "O", "O", "O", "O", "O", "O", "O", "O", "O", "O", "O", "Al", "Al", "Al", "Al", "Ga", "Ga", "Ga", "Ga"], "cell": [[12.254, 0.0, 0.0], [0.0, 3.039, 0.0], [-1.359069, 0.0, 5.479847]], "positions": [[1.872412, 0.0, 0.602783], [7.999412, 1.5195, 0.602783], [5.728703, 0.0, 1.408321], [11.855703, 1.5195, 1.408321], [9.540145, 0.0, 2.394693], [3.413145, 1.5195, 2.394693], [1.354786, 0.0, 3.085154], [7.481786, 1.5195, 3.085154], [5.166228, 0.0, 4.071526], [-0.960772, 1.5195, 4.071526], [9.022519, 0.0, 4.877064], [2.895519, 1.5195, 4.877064], [7.660892, 0.0, 1.720672], [1.533892, 1.5195, 1.720672], [3.234039, 0.0, 3.759175], [9.361039, 1.5195, 3.759175], [10.872531, 0.0, 1.123369], [4.745531, 1.5195, 1.123369], [0.0224, 0.0, 4.356478], [6.1494, 1.5195, 4.356478]]}, "structure_after_relaxing_A": {"symbols": ["O", "O", "O", "O", "O", "O", "O", "O", "O", "O", "O", "O", "Al", "Al", "Al", "Al", "Ga", "Ga", "Ga", "Ga"], "cell": [[12.254, 0.0, 0.0], [0.0, 3.039, 0.0], [-1.439284, 0.0, 5.479322]], "positions": [[1.796307, -0.0, 0.633096], [7.923307, 1.5195, 0.633096], [5.776248, -0.0, 1.439448], [11.903248, 1.5195, 1.439448], [9.463234, 0.0, 2.381078], [3.336234, 1.5195, 2.381078], [1.351483, -0.0, 3.098244], [7.478483, 1.5195, 3.098244], [5.038468, -0.0, 4.039874], [-1.088532, 1.5195, 4.039874], [9.01841, 0.0, 4.846226], [2.89141, 1.5195, 4.846226], [7.634538, -0.0, 1.730602], [1.507538, 1.5195, 1.730602], [3.180178, 0.0, 3.74872], [9.307178, 1.5195, 3.74872], [10.885902, -0.0, 1.147825], [4.758902, 1.5195, 1.147825], [-0.071186, 0.0, 4.331497], [6.055814, 1.5195, 4.331497]]}}, {"material": "β-Al₁.₅In₀.₂₅Ga₀.₂₅O₃", "is_an_ordered_model_of_an_alloy": true, "strains_along_the_cell_vectors_in_the_plane_percent": [1.26, 1.67], "principal_strains_in_the_plane_percent": [1.26, 1.67], "strain_along_the_growth_percent": -0.44, "mean_bonds_A": {"In–O": 2.14, "Al–O": 1.965, "Al–O in tetrahedra": 1.787, "Ga–O in tetrahedra": 1.836}, "electronic_permittivity_r2scan": 3.22, "share_of_exact_exchange": 0.311, "orbitals_of_the_edges_r2scan": {"valence": {"O 2p": 0.978, "Al 3p": 0.014}, "conduction": {"O 2s": 0.275, "O 2p": 0.114, "In 5s": 0.211, "Al 3s": 0.206, "Al 3p": 0.02, "Ga 4s": 0.166}}, "gap_eV": {"r²SCAN": 3.761, "HSE06": 4.844, "dielectric-dependent hybrid": 6.209, "that hybrid with spin–orbit coupling": 6.21}, "structure_before_relaxing_A": {"symbols": ["O", "O", "O", "O", "O", "O", "O", "O", "O", "O", "O", "O", "In", "Al", "Al", "Al", "Al", "Al", "Al", "Ga"], "cell": [[12.254, 0.0, 0.0], [0.0, 3.039, 0.0], [-1.323737, 0.0, 5.512489]], "positions": [[1.876299, 0.0, 0.606374], [8.003299, 1.5195, 0.606374], [5.737784, 0.0, 1.41671], [11.864784, 1.5195, 1.41671], [9.555585, 0.0, 2.408958], [3.428585, 1.5195, 2.408958], [1.374678, 0.0, 3.103531], [7.501678, 1.5195, 3.103531], [5.19248, 0.0, 4.095779], [-0.93452, 1.5195, 4.095779], [9.053964, 0.0, 4.906115], [2.926964, 1.5195, 4.906115], [7.671987, 0.0, 1.730922], [1.544987, 1.5195, 1.730922], [3.258277, 0.0, 3.781567], [9.385277, 1.5195, 3.781567], [10.879774, 0.0, 1.13006], [4.752774, 1.5195, 1.13006], [0.050489, 0.0, 4.382429], [6.177489, 1.5195, 4.382429]]}, "structure_after_relaxing_A": {"symbols": ["O", "O", "O", "O", "O", "O", "O", "O", "O", "O", "O", "O", "In", "Al", "Al", "Al", "Al", "Al", "Al", "Ga"], "cell": [[12.254, 0.0, 0.0], [0.0, 3.039, 0.0], [-1.327297, 0.0, 5.536211]], "positions": [[1.778498, -0.0, 0.619462], [8.036559, 1.5195, 0.446779], [5.494121, -0.0, 1.317706], [11.905941, 1.5195, 1.469155], [9.747141, 0.0, 2.512076], [3.322596, 1.5195, 2.342003], [1.352571, -0.0, 3.151841], [7.608629, 1.5195, 3.296823], [5.054987, -0.0, 3.994982], [-0.833032, 1.5195, 4.171937], [9.298006, 0.0, 5.017751], [2.930978, 1.5195, 4.856803], [7.639269, -0.0, 1.774129], [1.495725, 1.5195, 1.746437], [3.176817, -0.0, 3.73032], [9.554209, 1.5195, 3.902682], [11.007252, 0.0, 1.213133], [4.597473, 1.5195, 1.055332], [0.055614, 0.0, 4.427047], [6.043674, 1.5195, 4.31571]]}}], "superlattice": {"thicknesses_A": {"β-Al₁.₅In₀.₂₅Ga₀.₂₅O₃": 13.8, "β-AlGaO₃": 13.7}, "atoms_held": [1, 4, 7, 10, 13, 16, 19, 21, 23, 25, 26, 28, 31, 34, 37, 39, 41, 44, 46, 48, 51, 53, 54, 56, 58, 60, 63, 66, 69, 72, 75, 78, 80, 82, 85, 88, 91, 93, 95, 98], "structure_before_relaxing_A": {"symbols": ["O", "O", "O", "O", "O", "O", "O", "O", "O", "O", "O", "O", "O", "O", "O", "O", "O", "O", "O", "O", "O", "O", "O", "O", "O", "O", "O", "O", "O", "O", "In", "In", "In", "Al", "Al", "Al", "Al", "Al", "Al", "Al", "Al", "Al", "Al", "Al", "Al", "Al", "Al", "Al", "Ga", "Ga", "O", "O", "O", "O", "O", "O", "O", "O", "O", "O", "O", "O", "O", "O", "O", "O", "O", "O", "O", "O", "O", "O", "O", "O", "O", "O", "O", "O", "O", "O", "Al", "Al", "Al", "Al", "Al", "Al", "Al", "Al", "Al", "Al", "Ga", "Ga", "Ga", "Ga", "Ga", "Ga", "Ga", "Ga", "Ga", "Ga"], "cell": [[12.254, 0.0, 0.0], [0.0, 3.039, 0.0], [5.337547, 0.0, 27.538832]], "positions": [[1.778498, 0.0, 0.619462], [12.705201, 0.0, 6.155673], [11.377904, 0.0, 11.691884], [8.036559, 1.5195, 0.446779], [6.709262, 1.5195, 5.98299], [5.381965, 1.5195, 11.519201], [5.494121, 0.0, 1.317706], [4.166824, 0.0, 6.853917], [2.839527, 0.0, 12.390128], [11.905941, 1.5195, 1.469155], [10.578644, 1.5195, 7.005366], [9.251347, 1.5195, 12.541577], [9.747141, 0.0, 2.512076], [8.419844, 0.0, 8.048287], [7.092547, 0.0, 13.584498], [3.322596, 1.5195, 2.342003], [1.995299, 1.5195, 7.878214], [12.922002, 1.5195, 13.414425], [1.352571, 0.0, 3.151841], [12.279274, 0.0, 8.688052], [7.608629, 1.5195, 3.296823], [6.281332, 1.5195, 8.833034], [5.054987, 0.0, 3.994982], [3.72769, 0.0, 9.531193], [11.420968, 1.5195, 4.171937], [10.093671, 1.5195, 9.708148], [9.298006, 0.0, 5.017751], [7.970709, 0.0, 10.553962], [2.930978, 1.5195, 4.856803], [13.857681, 1.5195, 10.393014], [7.639269, 0.0, 1.774129], [6.311972, 0.0, 7.31034], [4.984675, 0.0, 12.846551], [1.495725, 1.5195, 1.746437], [12.422428, 1.5195, 7.282648], [11.095131, 1.5195, 12.818859], [3.176817, 0.0, 3.73032], [1.84952, 0.0, 9.266531], [9.554209, 1.5195, 3.902682], [8.226912, 1.5195, 9.438893], [11.007252, 0.0, 1.213133], [9.679955, 0.0, 6.749344], [8.352658, 0.0, 12.285555], [4.597473, 1.5195, 1.055332], [3.270176, 1.5195, 6.591543], [14.196879, 1.5195, 12.127754], [12.309614, 0.0, 4.427047], [10.982317, 0.0, 9.963258], [6.043674, 1.5195, 4.31571], [4.716377, 1.5195, 9.851921], [10.012422, 0.0, 17.213285], [8.573138, 0.0, 22.692607], [3.885422, 1.5195, 17.213285], [14.700138, 1.5195, 22.692607], [13.992363, 0.0, 18.019636], [12.553079, 0.0, 23.498958], [7.865363, 1.5195, 18.019636], [6.426079, 1.5195, 23.498958], [5.425349, 0.0, 18.961266], [16.240065, 0.0, 24.440589], [11.552349, 1.5195, 18.961266], [10.113065, 1.5195, 24.440589], [11.006882, 0.0, 14.199111], [9.567598, 0.0, 19.678433], [8.128314, 0.0, 25.157755], [4.879882, 1.5195, 14.199111], [15.694598, 1.5195, 19.678433], [14.255314, 1.5195, 25.157755], [14.693867, 0.0, 15.140741], [13.254583, 0.0, 20.620062], [11.815299, 0.0, 26.099385], [8.566867, 1.5195, 15.140741], [7.127583, 1.5195, 20.620062], [5.688299, 1.5195, 26.099385], [6.419809, 0.0, 15.947093], [4.980525, 0.0, 21.426414], [15.795241, 0.0, 26.905736], [12.546809, 1.5195, 15.947093], [11.107525, 1.5195, 21.426414], [9.668241, 1.5195, 26.905736], [3.596653, 0.0, 18.31079], [14.411369, 0.0, 23.790113], [9.723653, 1.5195, 18.31079], [8.284369, 1.5195, 23.790113], [12.835577, 0.0, 14.849586], [11.396293, 0.0, 20.328909], [9.957009, 0.0, 25.808231], [6.708577, 1.5195, 14.849586], [5.269293, 1.5195, 20.328909], [16.084009, 1.5195, 25.808231], [6.848017, 0.0, 17.728014], [5.408733, 0.0, 23.207336], [12.975017, 1.5195, 17.728014], [11.535733, 1.5195, 23.207336], [9.584213, 0.0, 15.432364], [8.144929, 0.0, 20.911685], [6.705645, 0.0, 26.391008], [3.457213, 1.5195, 15.432364], [14.271929, 1.5195, 20.911685], [12.832645, 1.5195, 26.391008]]}, "structure_after_relaxing_A": {"symbols": ["O", "O", "O", "O", "O", "O", "O", "O", "O", "O", "O", "O", "O", "O", "O", "O", "O", "O", "O", "O", "O", "O", "O", "O", "O", "O", "O", "O", "O", "O", "In", "In", "In", "Al", "Al", "Al", "Al", "Al", "Al", "Al", "Al", "Al", "Al", "Al", "Al", "Al", "Al", "Al", "Ga", "Ga", "O", "O", "O", "O", "O", "O", "O", "O", "O", "O", "O", "O", "O", "O", "O", "O", "O", "O", "O", "O", "O", "O", "O", "O", "O", "O", "O", "O", "O", "O", "Al", "Al", "Al", "Al", "Al", "Al", "Al", "Al", "Al", "Al", "Ga", "Ga", "Ga", "Ga", "Ga", "Ga", "Ga", "Ga", "Ga", "Ga"], "cell": [[12.254, 0.0, 0.0], [0.0, 3.039, 0.0], [5.337547, 0.0, 27.538832]], "positions": [[1.784404, -0.0, 0.662684], [12.705201, 0.0, 6.155673], [11.392423, 0.0, 11.672177], [8.094061, 1.5195, 0.422804], [6.709262, 1.5195, 5.98299], [5.353261, 1.5195, 11.515128], [5.505858, -0.0, 1.361005], [4.166824, 0.0, 6.853917], [2.805288, -0.0, 12.375915], [11.894342, 1.5195, 1.437112], [10.578644, 1.5195, 7.005366], [9.247204, 1.5195, 12.536627], [9.75076, 0.0, 2.510278], [8.419844, 0.0, 8.048287], [7.031952, -0.0, 13.517594], [3.321625, 1.5195, 2.362473], [1.995299, 1.5195, 7.878214], [12.929703, 1.5195, 13.412747], [1.348163, -0.0, 3.155906], [12.279274, 0.0, 8.688052], [7.605536, 1.5195, 3.282949], [6.281332, 1.5195, 8.833034], [5.050595, -0.0, 4.01518], [3.72769, 0.0, 9.531193], [11.423228, 1.5195, 4.167207], [10.093671, 1.5195, 9.708148], [9.298006, 0.0, 5.017751], [7.968367, 0.0, 10.544558], [2.930978, 1.5195, 4.856803], [13.850027, 1.5195, 10.383429], [7.653527, 0.0, 1.74479], [6.311972, 0.0, 7.31034], [4.914758, -0.0, 12.826576], [1.483747, 1.5195, 1.769909], [12.422428, 1.5195, 7.282648], [11.10273, 1.5195, 12.792803], [3.180529, -0.0, 3.736948], [1.84952, 0.0, 9.266531], [9.550272, 1.5195, 3.894999], [8.226912, 1.5195, 9.438893], [10.985262, 0.0, 1.184849], [9.679955, 0.0, 6.749344], [8.337223, -0.0, 12.271907], [4.612749, 1.5195, 1.096985], [3.270176, 1.5195, 6.591543], [14.179173, 1.5195, 12.114056], [12.309614, 0.0, 4.427047], [10.98196, 0.0, 9.949393], [6.043674, 1.5195, 4.31571], [4.715014, 1.5195, 9.840717], [10.043472, 0.0, 17.231042], [8.573138, 0.0, 22.692607], [3.872896, 1.5195, 17.227122], [14.700138, 1.5195, 22.692607], [13.992363, 0.0, 18.019636], [12.563399, 0.0, 23.509955], [7.865363, 1.5195, 18.019636], [6.426652, 1.5195, 23.484812], [5.425349, 0.0, 18.961266], [16.255896, -0.0, 24.463392], [11.552349, 1.5195, 18.961266], [10.103824, 1.5195, 24.433083], [10.98527, 0.0, 14.168571], [9.567598, 0.0, 19.678433], [8.115366, -0.0, 25.149773], [4.886414, 1.5195, 14.354615], [15.694598, 1.5195, 19.678433], [14.285557, 1.5195, 25.146555], [14.675409, 0.0, 15.09022], [13.254583, 0.0, 20.620062], [11.768344, -0.0, 26.075369], [8.628886, 1.5195, 15.191701], [7.127583, 1.5195, 20.620062], [5.717008, 1.5195, 26.099339], [6.479923, 0.0, 15.958586], [4.980525, 0.0, 21.426414], [15.889488, 0.0, 26.996815], [12.555286, 1.5195, 15.914263], [11.107525, 1.5195, 21.426414], [9.612209, 1.5195, 26.909845], [3.596653, 0.0, 18.31079], [14.444986, 0.0, 23.79203], [9.723653, 1.5195, 18.31079], [8.277115, 1.5195, 23.78526], [12.806827, 0.0, 14.788706], [11.396293, 0.0, 20.328909], [9.914816, -0.0, 25.808376], [6.799517, 1.5195, 14.879127], [5.269293, 1.5195, 20.328909], [16.107578, 1.5195, 25.87273], [6.855109, -0.0, 17.741578], [5.408733, 0.0, 23.207336], [12.963355, 1.5195, 17.713522], [11.535733, 1.5195, 23.207336], [9.62424, 0.0, 15.454512], [8.144929, 0.0, 20.911685], [6.715135, -0.0, 26.409672], [3.392865, 1.5195, 15.47929], [14.271929, 1.5195, 20.911685], [12.798258, 1.5195, 26.268745]]}}, "run_times": ["r²SCAN relaxation of a strained layer in the DFT code (20 atoms): 17 s on 16 vCPUs (AMD EPYC).", "r²SCAN bands and permittivity of a strained layer in the DFT code (20 atoms): 202 s on 16 vCPUs (AMD EPYC).", "r²SCAN, HSE06, dielectric-dependent hybrid and spin–orbit levels of a strained layer in the DFT code (20 atoms): 48 s on 16 vCPUs (AMD EPYC).", "r²SCAN relaxation of a strained layer in the DFT code (20 atoms): 46 s on 16 vCPUs (AMD EPYC).", "r²SCAN bands and permittivity of a strained layer in the DFT code (20 atoms): 144 s on 16 vCPUs (Intel Xeon).", "r²SCAN, HSE06, dielectric-dependent hybrid and spin–orbit levels of a strained layer in the DFT code (20 atoms): 126 s on 16 vCPUs (Intel Xeon).", "r²SCAN relaxation of the superlattice (100 atoms): 72 s on 16 vCPUs (AMD EPYC)."]}